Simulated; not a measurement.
{"formula": "LiGaGe", "space_group": "P6_3mc", "property": "surface energy and work function", "of": {"face": "(0 0 0 1)", "terminations": ["Ga, with Ge at 0.79 Å beneath it as cut", "Li, with Ge at 1.25 Å beneath it as cut"]}, "method": {"name": "r²SCAN on a slab", "program": "dft", "known_error": "In our r²SCAN tests, work functions were 0.2 eV too low on average and up to 0.7 (37 faces of 16 crystals), and five elements' mean surface energies within 21% of measurement; compounds' are untested."}, "notes": ["The surface stress is rough: in our test on one face of a metal, it went from 0.8 to 1.9 N/m with the mesh and the thickness.", "The cut breaks 19.9 Li–Ga (2.77 Å) and 6.6 Ga–Ge (2.61 Å) bonds per nm², besides 19.9 Li–Ge (3.23 Å) and 6.6 Li–Li (3.40 Å) contacts, for the two new faces together.", "The slab's two sides differ, so its energy and stress are their means, and any pair of numbers is in the order of the terminations.", "The slab is bare and stoichiometric. A learned potential (PET-OMat) chose its cut and starting positions, from which r²SCAN relaxed it, with its middle held. A reconstruction may have been missed, and no other thickness was tried.", "The remaining notes are on the crystal's structure and ground state.", "A real form can lie above another if it is made at high pressure or temperature. DFT can also misrank two forms, as r²SCAN puts rutile above anatase, and hcp Co above bcc."], "caution": "The crystal's structure or ground state is in some doubt; see the notes after the results.", "values": {"mean_surface_energy_J_per_m2": 0.74, "work_function_eV": [3.47, 3.14], "mean_tensile_surface_stress_averaged_over_directions_N_per_m": 0.6, "outer_atoms_move_out_from_slab_middle_A": [{"Ga": -0.23}, {"Li": -0.06}]}, "structure": {"cell": {"a": 4.171, "c": 6.792}, "sites": [["Li", "2a", 0, 0, 0], ["Ga", "2b", "1/3", "2/3", 0.2009], ["Ge", "2b", "1/3", "2/3", 0.8164]], "relaxed_in": "r²SCAN", "starting_structure": "a measured one from the Crystallography Open Database", "slab": {"atoms": 12, "thickness_A": 13.6, "surface_cell": {"a": 4.17, "b": 4.17, "gamma": 120.0}}}, "ground_state": {"method": "r²SCAN", "program": "dft", "energy_above_hull_meV_per_atom": 9, "magnetic_order": "none"}, "notes_on_the_results": {"notes": ["The remaining notes are on the crystal's structure and ground state.", "The crystal lies 9 meV per atom above another structure of this formula, one built by analogy with a form of LiAlGe, in space group F-43m.", "The ground state's bands, in r²SCAN, touch or overlap only slightly, and that functional can close a real gap."]}, "run_times": {"this_property": ["The learned potential PET-OMat, first guess at the structure, which DFT may not use (6 atoms): 7 s on 4 vCPUs (Intel Xeon).", "The learned potential PET-OMat, screening and relaxations of candidate slabs, 3 runs (at most 112 atoms): from 72 s (1 face) to 4.3 min (12 faces) on 16 vCPUs (AMD EPYC), summing to 7.1 min.", "r²SCAN relaxation in a fixed cell, 2 runs (cell with vacuum): 16 s (12 atoms, 81 k-points, 5 steps) and 71 s (24 atoms, 54 k-points, 6 steps) on 4 vCPUs (AMD EPYC).", "r²SCAN relaxation in a fixed cell, 3 runs (cell with vacuum): from 41 s (24 atoms, 54 k-points, 6 steps) to 2.7 min (60 atoms, 25 k-points, 7 steps) on 16 vCPUs (AMD EPYC), summing to 4.3 min.", "r²SCAN single point, 5 runs: from 10 s (6 atoms, 1,690 k-points) to 97 s (6 atoms, 1,911 k-points) on 4 vCPUs, summing to 4.5 min.", "r²SCAN single point, 4 runs: from 32 s (24 atoms, 104 k-points, cell with vacuum) to 2.4 min (60 atoms, 49 k-points, cell with vacuum) on 16 vCPUs (AMD EPYC), summing to 4.5 min.", "Together these used 4.7 vCPU-hours.", "These runs were for 5 cuts of its faces together."]}}